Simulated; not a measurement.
{"formula": "Ca2MnIrO6", "space_group": "P2_1/m", "property": "refractive index and optical absorption", "method": {"name": "r²SCAN+U by independent particles, moved to HSE06's gap, without excitons, local fields, phonons or spin–orbit coupling", "program": "dft", "known_error": "We have no test on magnets, and in our tests on 54 other crystals with direct gaps over 1.2 eV, it missed the refractive index measured below the gap by 3% on average."}, "notes": ["Spin–orbit coupling, which is left out, may change the gap and this spectrum.", "The onsets share the error of HSE06's gap. In our tests on 44 magnetic insulators of 3d metals, HSE06 missed the measured gap, mostly an edge of absorption, by 0.7 eV on average, and was usually too wide.", "Coordinates of k are in the reciprocal axes of the conventional cell.", "The remaining notes are on the crystal's structure and ground state.", "The magnetic orders were compared without spin–orbit coupling, which is strong on Ir, and can change which is lowest.", "r²SCAN+U can choose the wrong magnetic order, or give one to a crystal that really has none."], "caution": "Some of these results are doubtful; see the notes after them.", "structure": {"cell": {"a": 5.364, "b": 7.535, "c": 5.634, "beta": 91.78}, "sites": [["Ca", "2e", 0.0202, 0.25, 0.4288], ["Ca", "2e", 0.4938, 0.25, 0.9475], ["Mn", "2a", 0, 0, 0], ["Ir", "2d", 0.5, 0, 0.5], ["O", "2e", 0.6148, 0.25, 0.544], ["O", "2e", 0.9149, 0.25, 0.0273], ["O", "4f", 0.2164, 0.0502, 0.6881], ["O", "4f", 0.3003, 0.0502, 0.2007]], "relaxed_in": "r²SCAN+U (U = 1.7 eV on Mn)", "starting_structure": "a calculated one from the Open Quantum Materials Database"}, "values": {"refractive_index_at_long_wavelengths": 3.2, "electronic_permittivity": 10.2, "refractive_index_at_589_nm": 2.34, "refractive_index_at_589_nm_by_polarisation": {"at 43° from a": 1.44, "at 45° from c": 2.91, "along b": 2.58}, "birefringence_at_long_wavelengths": 0.92, "birefringence_at_589_nm": 1.467, "abbe_number": null, "onset_of_direct_absorption_at_1_per_μm_eV": 1.25, "onset_above_band_gap_eV": 0.07, "onset_of_direct_absorption_at_10_per_μm_eV": 1.25, "direct_absorption_at_589_nm_per_μm": 38, "efficiency_of_an_ideal_solar_cell_0.5_μm_thick_by_direct_absorption_percent": 30.6}, "ground_state": {"method": "r²SCAN+U", "program": "dft", "energy_above_hull_meV_per_atom": 33, "magnetic_order": "ferrimagnetic"}, "notes_on_the_results": {"notes": ["Every transition is moved up by 1.02 eV, which makes the least direct gap 1.25 eV, as in HSE06. The band gap in HSE06 is 1.18 eV, and without phonons nothing is absorbed between the two.", "The transition across r²SCAN+U's least direct gap, at a point near k = (0.21, 0.1, −0.31), is weak: its Kane energy 2|p|²/m is 0.18 eV, as a mean over polarisations. No transition at that point up to 3.0 eV higher has a mean Kane energy of 1 eV. But absorption is strong just above that gap, so the transition across the least direct gap doesn't describe the edge.", "The polarisations' onsets lie close together: their spread, from where one reaches 1 per μm to where all do, is 0.02 eV.", "Up to 8 eV, the mean ε₂, smoothed by 0.1 eV, has peaks of 15 at 1.4 eV, 6.9 at 3.9 eV and 4.1 at 6.5 eV.", "Light of 589 nm lies above the direct gap, so the index there is the real part of a complex one, which we haven't tested and which can change fast with the wavelength. The mean index doesn't rise from 656 nm to 486, where it is 2.56 and 1.99, so it has no Abbe number.", "Sunlight (AM1.5G) offers 41.2 mA/cm² above the band gap of 1.18 eV, of which a film 500 nm thick on a mirror, with no reflection at its front, absorbs 37.8 by direct transitions. With only the radiative loss of a perfect absorber with that gap, a film's efficiency would be 30.6%. That is as uncertain as the absorption near the edge.", "The shift exceeds the gap that it corrects, so the strength of the absorption near the edge is uncertain. Where that absorption is strong, the index is uncertain too, even at long wavelengths. In a magnet one shift for all transitions is crude, and those within an ion's own shell, which colour many such crystals, are missing. If p, d or f levels of Ir form a band edge, spin–orbit coupling mixes them, which can brighten a weak or forbidden transition, though not one that parity forbids.", "HSE06 can hold up moments and open a false gap in a compound of a 4d or 5d metal that is really a metal, as many ruthenates and molybdates are.", "The remaining notes are on the crystal's structure and ground state.", "The crystal has moments on Ir, which has no U, and in our tests on such compounds so narrow a gap in r²SCAN+U was typically a seventh of HSE06's."]}, "run_times": {"this_property": ["HSE06 single point with band energies (20 atoms, 45 k-points, bands at 15 k-points, spin-polarised): 1.9 min on 16 vCPUs (Intel Xeon).", "r²SCAN+U single point with independent-particle optics (20 atoms, 168 k-points, 84-point k-mesh for the optics, 183 bands, k·p interpolation between the k-points, spin-polarised): 73 s on 16 vCPUs (Intel Xeon).", "r²SCAN+U single point with independent-particle optics (20 atoms, 168 k-points, 1 k-point for the optics, 63 empty bands, spin-polarised): 88 s on 16 vCPUs (Intel Xeon).", "Together these used 73 vCPU-minutes."]}}